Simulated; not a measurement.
{"formula": "InSbO4", "space_group": "P2_1/c", "property": "point defect", "of": {"defect": "F on O's site", "site": ["O", "4e", 0.1712, 0.1714, 0.3686]}, "method": {"name": "r²SCAN supercell at one k-point, searched from several starting structures in PBEsol, corrected for its size, and set against HSE06's band edges", "program": "VASP 6.6.1, with our DFT code for the band edges and the permittivity, and pydefect 0.10.1 for the correction"}, "notes": ["Charges from +1 to −1 were calculated, in a supercell of 72 atoms whose images lie 9.6 Å apart. There, at one mean-value k-point, away from Γ, VASP relaxed twelve defect structures with PBEsol, and then, with r²SCAN, the best at each charge that the defect held. A relaxation stops, often at its first step in the second functional, once it is predicted to gain under 4 meV more in the first or 8 meV in the second, and that gain is counted. One that runs out of steps may have up to 50 meV left. The size correction (after Kumagai and Oba) uses a static permittivity of 9.8 to 13.0 by axis. Of two sites it is on the one that is lowest at a charge of +1, by 0.23 eV in PBEsol. Its other charges were started only there, and on another site its levels may differ.", "The remaining notes are on the crystal's structure and ground state.", "The gap of an oxide of Zn, Cd, In or tetravalent Sn in r²SCAN is often half the real one."], "caution": "Some of these results are doubtful; see the notes after them.", "structure": {"cell": {"a": 5.754, "b": 4.802, "c": 5.691, "beta": 111.22}, "sites": [["In", "2a", 0, 0, 0], ["Sb", "2d", 0.5, 0, 0.5], ["O", "4e", 0.1712, 0.1714, 0.3686], ["O", "4e", 0.3631, 0.7141, 0.6737]], "relaxed_in": "r²SCAN", "starting_structure": "a calculated one from the Alexandria database"}, "values": {"host_band_gap_eV": 2.74, "stable_charges": [1, 0], "transition_levels": [{"charges": "+1/0", "above_valence_band_eV": 2.71, "below_conduction_band_eV": 0.02, "kind": "shallow donor"}], "formation_energy_with_fermi_level_at_valence_band_top_eV": {"+1": -2.3, "0": 0.41}, "formation_energy_with_fermi_level_in_mid_gap_eV": -0.93, "growth_for_these_energies": {"favours_the_defect": "most", "chemical_potentials_from_elements_at_0_K_eV": {"F": -3.16, "O": -2.01}, "in_equilibrium_with": ["solid InOF from the Materials Project", "solid SbOF from the Materials Project"]}}, "ground_state": {"method": "r²SCAN", "program": "our DFT code", "energy_above_hull_meV_per_atom": 0, "magnetic_order": "none"}, "notes_on_the_results": {"notes": ["Aligned by the mean electrostatic potential, HSE06's valence-band top lies 0.88 eV below r²SCAN's, and its conduction-band bottom 0.23 eV above r²SCAN's, whose gap is 1.62 eV with the supercell's settings. These values leave out spin–orbit coupling, which hardly changes the ground state's gap. Unless it is said below, a deep level stays put while those edges move, so its depth changes by that edge's shift.", "The level (+1/0) is shallow: no deeper state of its electron was found by a search that began in PBEsol, and a hydrogen-like model with a calculated band mass of 0.24 free-electron masses binds it by roughly 0.024 eV.", "At a charge of +1, it has 1 Sb at 2.08 Å and 2 In at 2.25 Å, where O had 1 Sb at 1.95 Å and 2 In at 2.13 Å.", "At a charge of −1 the extra electrons spread widely from each of the search's usual starting structures that settled in PBEsol, whose conduction band lies too low. So four distorted starting structures were relaxed again at a k-point where that band lies 0.91 eV higher. The lowest structure that kept those electrons localised was relaxed in r²SCAN at the usual k-point, and kept them there too.", "With the Fermi level at the valence-band top, the formation energy is 4.49 eV at a charge of −1. By these runs that charge is never stable, and in a larger cell the defect may not keep it.", "F₂ and O₂ are taken as no richer than at 1000 K and 1 bar, and all else is at 0 K. With the Fermi level less than 2.30 eV above the valence-band top its energy is below zero, so it would form until it had pushed the Fermi level back.", "Only the nearest neighbours are listed, so longer bonds may be left out. HSE06 often makes so wide a gap too narrow, by a few tenths of an eV or, in the widest, by over 2 eV, so levels may lie further from one edge or both than is given, and one just inside the true gap may be missed. The edges' error also passes into the formation energies of charged states, and of those with a shallow or localised carrier."], "on_the_method": {"known_error": "Twenty donors' levels were 0.15 eV from measured ones on average, but the seven deeper than 0.1 eV were 0.4 off and the worst 1.4; formation energies were 0.5 eV off for Schottky and Frenkel pairs, nearly all in halides, and a like calculation of neutral oxygen vacancies was 0.8 eV off."}}, "run_times": {"this_property": ["Our DFT code, r²SCAN single point (12 atoms, 64 k-points): 11 s on 4 vCPUs (AMD EPYC).", "Our DFT code, HSE06 single point (12 atoms, 64 k-points): 28 s on 16 vCPUs (AMD EPYC).", "Our DFT code, r²SCAN single point with band energies (12 atoms, 126 k-points, bands at 4 k-points): 13 s on 4 vCPUs (AMD EPYC).", "Our DFT code, r²SCAN DFPT Γ-point phonons, permittivity and Born charges with their ground state (12 atoms, 96 k-points, further k-points of its own for the field's response): 83 s on 16 vCPUs (AMD EPYC).", "pydefect, finite-size charge corrections, 13 runs: 2 to 3 s each on 4 vCPUs, summing to 28 s.", "Its runs, timed or not, include those on the perfect crystal, and any on an element, but not those behind its hull of competing phases."]}}